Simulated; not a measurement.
{"material": "TiCu on c-BN(001)", "family": "contacts to nitride semiconductors", "design": {"semiconductor": "c-BN", "face": "(001)", "contact": "TiCu"}, "name": "TiCu on c-BN(001)", "semiconductor": "c-BN", "semiconductor_face": "(001)", "contact": "TiCu", "contact_structure": "relaxed from COD 1524654", "contact_space_group": "P4/nmm", "spin": "none, so any magnetic order is left out", "terminating_element": null, "segregated_element": null, "method": "Periodic cells of alternating semiconductor and contact, each with two interfaces and its own orientation of the contact, which takes the strain. The learned potential PET-MAD chose each cell's endings and arrangement. Our DFT code then relaxed all but the semiconductor's middle in r²SCAN (PAW, 480 eV). A barrier joins r²SCAN's Fermi level to the bulk's HSE06 band edges through the electrostatic potential in that middle, with spin–orbit coupling in the valence edge. It and the interface energy are means of the cell's two interfaces. The interface energy is against the bulk semiconductor and the strained contact, whose strain energy is the learned potential's, at the chemical potentials given, which are in the middle of any range that is left free, and against the pure element for any added atoms. That with no reservoir has each cell at the potentials that favour it least, of those that the two crystals allow. A relaxation has settled once its forces are under 0.12 eV/Å and the next step promises under 0.03 eV, or once they are under 0.35 eV/Å and two steps have gained under 0.03 eV.", "check_against_measurements": {"summary": "This method failed its comparison with measurements on such contacts. Against published electron barriers of 13 contacts on GaN and AlN, it was 1.16 eV off (root mean square), though studies of n-type and p-type layers differ by more than that among themselves. Within one study, the difference between two contacts was 1.00 eV off, which is worse than the 0.42 eV of predicting none. AlGaN₂, BN, most compounds and interface energies are unchecked. That comparison came before the search was made to favour stoichiometric faces, and a rerun of most of its cases was still worse than predicting none. The calculated gaps of GaN and AlN are 3.15 and 5.61 eV, against a measured 3.43 (Liu et al., MRS Proceedings) and 6.02 (Physical Review B 82, 075208, 2010). So these values are this method's, and aren't known to be a real contact's.", "properties": {}}, "notes": ["every interface is clean and at 0 K; the search lets the outer 3 to 4 Å of each crystal mix, which for a reactive metal can take up most or all of the contact, as that may be only 11 Å thick", "the search is short and can miss the lowest arrangement, and the barriers have no image lowering or band bending", "the k-mesh is shifted to leave out the zone's centre, so states at a band's very edge aren't sampled; a negative barrier means that the Fermi level lies in the band, and its size is rough", "VASP supplied the band edges' small steps from the k-mesh to the true extrema, and the spin–orbit shift", "in choosing the cells, any more or less N than a stoichiometric face has was priced at whichever end of the semiconductor's range of chemical potentials favours it least"], "caution": "Some of these results are doubtful; see the notes after them.", "electron_barrier_eV": 3.23, "hole_barrier_eV": 2.55, "hse06_band_gap_eV": 5.78, "interface_energy_J_per_m2": 2.63, "interface_energy_with_no_reservoir_J_per_m2": 3.09, "values_are": "means over the cells", "cells_without_a_result": 0, "barrier_standard_error_eV": 0.39, "barrier_standard_error_is": "from the difference between a cell's two interfaces", "chemical_potentials_against_the_elements_eV": {"B": -1.32, "N": -1.32, "Ti": -0.15, "Cu": -0.15}, "cells": [{"contact_face": "(001)", "contact_strains_percent": [4.2, 4.2], "area_angstrom2": 52.2, "formula": "B68Cu20N69Ti31", "electron_barrier_eV": 3.23, "hole_barrier_eV": 2.55, "interface_energy_J_per_m2": 2.63, "rough_electron_barriers_at_the_semiconductors_upper_and_lower_faces_from_the_field_in_its_middle_eV": [2.84, 3.62], "k_mesh": [4, 4, 1], "largest_force_eV_per_angstrom": 0.297, "relaxation_settled": true, "thickest_mixed_layer_angstrom": 1.5, "contact_atoms": 51, "contact_atoms_over_3.6_angstrom_from_the_semiconductors": 30, "structure_from_the_learned_potential": {"lattice_angstrom": [[5.11, 5.11, 0.0], [-5.11, 5.11, 0.0], [-3.162, 1.048, 30.326]], "species": ["Cu", "Cu", "Cu", "Cu", "Cu", "Ti", "Ti", "Ti", "Ti", "Ti", "Ti", "Ti", "Ti", "B", "Ti", "Ti", "B", "B", "B", "N", "N", "N", "N", "N", "N", "N", "N", "B", "B", "B", "B", "B", "B", "B", "B", "N", "N", "N", "N", "N", "N", "N", "N", "B", "B", "B", "B", "B", "B", "B", "B", "N", "N", "N", "N", "N", "N", "N", "N", "B", "B", "B", "B", "B", "B", "B", "B", "N", "N", "N", "N", "N", "N", "N", "N", "B", "B", "B", "B", "B", "B", "B", "B", "N", "N", "N", "N", "N", "N", "N", "N", "B", "B", "B", "B", "B", "B", "B", "B", "N", "N", "N", "N", "N", "N", "N", "N", "B", "B", "B", "B", "B", "B", "B", "B", "N", "N", "N", "N", "N", "N", "N", "N", "B", "B", "B", "B", "B", "B", "B", "B", "N", "N", "N", "N", "N", "N", "N", "N", "B", "B", "B", "B", "B", "B", "B", "B", "N", "N", "Ti", "N", "N", "Ti", "Ti", "Ti", "Ti", "Ti", "N", "Ti", "Ti", "Ti", "Ti", "Ti", "Cu", "Cu", "Cu", "Cu", "Cu", "Cu", "Cu", "Cu", "Cu", "Cu", "Ti", "Ti", "Ti", "Ti", "Ti", "Ti", "Ti", "Ti", "Ti", "Ti", "Cu", "Cu", "Cu", "Cu", "Cu"], "cartesian_positions_angstrom": [[0.543, 4.337, -11.023], [1.627, 7.724, -11.012], [-0.481, 1.548, -10.982], [-1.376, 8.426, -10.968], [-2.387, 5.619, -10.901], [2.574, 5.373, -9.963], [-0.223, 6.506, -9.737], [-1.472, 3.471, -9.668], [-4.456, 4.727, -9.591], [1.512, 2.461, -9.347], [-1.248, 8.668, -8.06], [3.801, 6.356, -8.011], [-2.276, 5.365, -7.78], [-0.213, 6.53, -7.691], [1.56, 7.941, -7.706], [1.251, 4.898, -7.552], [-4.858, 5.062, -7.248], [0.343, 2.596, -7.173], [2.167, 2.498, -7.127], [2.476, 6.389, -6.435], [0.008, 1.263, -6.379], [0.068, 9.002, -6.347], [2.555, 3.752, -6.33], [-2.533, 3.916, -6.321], [-0.021, 6.352, -6.296], [0.062, 3.762, -6.273], [-2.612, 6.452, -6.212], [-1.272, 3.833, -5.48], [3.784, 6.387, -5.466], [-1.255, 8.934, -5.443], [1.281, 6.394, -5.438], [-3.773, 3.853, -5.416], [-1.296, 6.396, -5.388], [-3.834, 6.372, -5.351], [1.278, 3.812, -5.348], [3.811, 5.112, -4.55], [-1.288, 2.547, -4.54], [1.283, 7.669, -4.514], [-1.259, 7.673, -4.505], [-1.272, 5.108, -4.514], [1.281, 5.111, -4.506], [-3.849, 5.108, -4.481], [1.266, 2.541, -4.466], [5.092, 5.108, -3.607], [-0.016, 2.553, -3.6], [-2.552, 2.551, -3.619], [-2.547, 5.109, -3.604], [2.561, 2.553, -3.592], [2.548, 5.115, -3.612], [-0.004, 5.114, -3.608], [0.009, 7.668, -3.607], [0.0, 1.278, -2.71], [0.0, 3.832, -2.71], [-2.555, 3.832, -2.71], [-2.555, 6.387, -2.71], [2.555, 3.832, -2.71], [2.555, 6.387, -2.71], [0.0, 6.387, -2.71], [0.0, 8.942, -2.71], [-3.832, 3.832, -1.807], [1.278, 1.278, -1.807], [3.832, 6.387, -1.807], [-1.278, 3.832, -1.807], [-1.278, 6.387, -1.807], [3.832, 3.832, -1.807], [1.278, 3.832, -1.807], [1.278, 6.387, -1.807], [-3.832, 5.11, -0.903], [1.278, 2.555, -0.903], [-1.278, 2.555, -0.903], [-1.278, 5.11, -0.903], [-1.278, 7.665, -0.903], [3.832, 5.11, -0.903], [1.278, 5.11, -0.903], [1.278, 7.665, -0.903], [-2.555, 2.555, 0.0], [-2.555, 5.11, 0.0], [5.11, 5.11, 0.0], [0.0, 2.555, 0.0], [0.0, 5.11, 0.0], [0.0, 7.665, 0.0], [2.555, 2.555, 0.0], [2.555, 5.11, 0.0], [-2.555, 3.832, 0.903], [-2.555, 6.387, 0.903], [0.0, 1.278, 0.903], [0.0, 3.832, 0.903], [0.0, 6.387, 0.903], [0.0, 8.942, 0.903], [2.555, 3.832, 0.903], [2.555, 6.387, 0.903], [3.832, 6.387, 1.807], [-1.278, 3.832, 1.807], [-3.832, 3.832, 1.807], [1.278, 1.278, 1.807], [1.278, 3.832, 1.807], [1.278, 6.387, 1.807], [-1.278, 6.387, 1.807], [3.832, 3.832, 1.807], [-1.278, 2.555, 2.71], [-1.278, 5.11, 2.71], [-3.832, 5.11, 2.71], [1.278, 2.555, 2.71], [1.278, 5.11, 2.71], [1.278, 7.665, 2.71], [-1.278, 7.665, 2.71], [3.832, 5.11, 2.71], [5.108, 5.108, 3.598], [-0.005, 2.567, 3.596], [2.559, 7.677, 3.602], [-2.549, 5.111, 3.612], [2.564, 2.552, 3.606], [2.559, 5.11, 3.597], [-0.007, 5.111, 3.6], [-0.004, 7.674, 3.609], [-0.009, 1.274, 4.485], [2.552, 6.392, 4.498], [-0.014, 6.395, 4.506], [2.563, 3.824, 4.51], [-0.022, 3.842, 4.514], [-2.562, 3.843, 4.53], [-2.548, 6.385, 4.526], [-0.002, 8.956, 4.529], [-1.276, 1.299, 5.353], [1.257, 6.38, 5.362], [1.261, 1.275, 5.369], [1.277, 3.818, 5.382], [-1.273, 8.94, 5.408], [-1.261, 6.363, 5.422], [-1.306, 3.852, 5.442], [-3.818, 3.85, 5.443], [1.272, 5.088, 6.24], [1.239, 2.525, 6.249], [-1.287, 2.529, 6.288], [1.28, 7.681, 6.309], [3.839, 5.11, 6.321], [-1.262, 7.69, 6.373], [-1.275, 5.133, 6.381], [-3.83, 5.139, 6.377], [2.512, 5.492, 7.048], [-2.612, 7.362, 7.107], [2.555, 7.328, 7.121], [0.003, 0.14, 7.178], [-0.035, 2.533, 7.215], [0.071, 5.022, 7.237], [0.083, 7.543, 7.26], [-2.547, 5.566, 7.312], [0.267, 6.27, 8.048], [-0.006, 3.738, 8.073], [3.481, 3.915, 8.219], [-0.05, 1.216, 8.222], [-2.483, 5.298, 8.887], [2.152, 6.176, 9.116], [1.526, 2.254, 9.171], [-1.533, 3.553, 9.291], [-4.385, 4.401, 9.324], [-0.69, 6.696, 9.579], [2.136, 4.167, 9.733], [-0.527, 1.44, 10.91], [0.623, 4.52, 10.998], [3.512, 3.644, 11.056], [-2.599, 5.49, 11.103], [1.5, 7.647, 11.244], [-1.405, 3.483, 12.371], [1.475, 2.4, 12.39], [-0.59, 6.55, 12.419], [0.442, 9.737, 12.411], [2.597, 5.674, 12.454], [1.525, 7.678, 13.749], [0.586, 4.547, 13.643], [-0.519, 1.49, 13.663], [-1.583, 8.636, 13.675], [-2.573, 5.489, 13.694], [0.462, 9.667, 15.036], [-0.512, 6.575, 15.028], [-1.495, 3.518, 15.023], [2.55, 5.592, 15.051], [1.534, 2.471, 15.014], [1.532, 7.653, 16.716], [0.532, 4.517, 16.728], [-0.518, 1.498, 16.727], [-1.565, 8.657, 16.704], [-2.553, 5.507, 16.683], [0.45, 9.709, 18.053], [-0.534, 6.59, 17.931], [-1.511, 3.476, 18.147], [2.533, 5.66, 18.1], [1.607, 2.404, 18.012]]}, "structure_relaxed_in_r2scan": {"lattice_angstrom": [[5.11, 5.11, 0.0], [-5.11, 5.11, 0.0], [-3.256, 1.023, 30.396]], "species": ["Cu", "Cu", "Cu", "Cu", "Cu", "Ti", "Ti", "Ti", "Ti", "Ti", "Ti", "Ti", "Ti", "B", "Ti", "Ti", "B", "B", "B", "N", "N", "N", "N", "N", "N", "N", "N", "B", "B", "B", "B", "B", "B", "B", "B", "N", "N", "N", "N", "N", "N", "N", "N", "B", "B", "B", "B", "B", "B", "B", "B", "N", "N", "N", "N", "N", "N", "N", "N", "B", "B", "B", "B", "B", "B", "B", "B", "N", "N", "N", "N", "N", "N", "N", "N", "B", "B", "B", "B", "B", "B", "B", "B", "N", "N", "N", "N", "N", "N", "N", "N", "B", "B", "B", "B", "B", "B", "B", "B", "N", "N", "N", "N", "N", "N", "N", "N", "B", "B", "B", "B", "B", "B", "B", "B", "N", "N", "N", "N", "N", "N", "N", "N", "B", "B", "B", "B", "B", "B", "B", "B", "N", "N", "N", "N", "N", "N", "N", "N", "B", "B", "B", "B", "B", "B", "B", "B", "N", "N", "Ti", "N", "N", "Ti", "Ti", "Ti", "Ti", "Ti", "N", "Ti", "Ti", "Ti", "Ti", "Ti", "Cu", "Cu", "Cu", "Cu", "Cu", "Cu", "Cu", "Cu", "Cu", "Cu", "Ti", "Ti", "Ti", "Ti", "Ti", "Ti", "Ti", "Ti", "Ti", "Ti", "Cu", "Cu", "Cu", "Cu", "Cu"], "cartesian_positions_angstrom": [[0.549, 4.379, -11.077], [1.712, 7.718, -11.001], [-0.427, 1.495, -11.022], [-1.238, 8.462, -10.983], [-2.288, 5.582, -10.923], [2.618, 5.307, -10.01], [-0.167, 6.513, -9.689], [-1.332, 3.426, -9.636], [-4.364, 4.761, -9.58], [1.584, 2.46, -9.361], [-1.196, 8.679, -8.106], [3.818, 6.31, -8.001], [-2.21, 5.314, -7.756], [-0.204, 6.58, -7.662], [1.663, 7.94, -7.753], [1.243, 4.872, -7.544], [-4.798, 5.051, -7.246], [0.306, 2.632, -7.215], [2.219, 2.506, -7.12], [2.498, 6.392, -6.432], [0.039, 1.284, -6.398], [0.061, 8.991, -6.345], [2.573, 3.766, -6.341], [-2.535, 3.9, -6.318], [-0.026, 6.353, -6.284], [0.056, 3.778, -6.286], [-2.608, 6.441, -6.219], [-1.275, 3.83, -5.478], [3.798, 6.387, -5.472], [-1.249, 8.94, -5.457], [1.282, 6.404, -5.452], [-3.782, 3.845, -5.429], [-1.294, 6.39, -5.391], [-3.829, 6.367, -5.368], [1.287, 3.826, -5.356], [3.827, 5.112, -4.55], [-1.279, 2.543, -4.54], [1.284, 7.667, -4.514], [-1.262, 7.68, -4.506], [-1.279, 5.104, -4.509], [1.288, 5.121, -4.5], [-3.841, 5.109, -4.489], [1.275, 2.546, -4.482], [5.106, 5.111, -3.615], [-0.004, 2.55, -3.611], [-2.55, 2.552, -3.624], [-2.549, 5.106, -3.606], [2.56, 2.556, -3.6], [2.561, 5.114, -3.616], [-0.007, 5.112, -3.611], [0.007, 7.668, -3.613], [0.0, 1.278, -2.71], [0.0, 3.832, -2.71], [-2.555, 3.832, -2.71], [-2.555, 6.387, -2.71], [2.555, 3.832, -2.71], [2.555, 6.387, -2.71], [0.0, 6.387, -2.71], [0.0, 8.942, -2.71], [-3.832, 3.832, -1.807], [1.278, 1.278, -1.807], [3.832, 6.387, -1.807], [-1.278, 3.832, -1.807], [-1.278, 6.387, -1.807], [3.832, 3.832, -1.807], [1.278, 3.832, -1.807], [1.278, 6.387, -1.807], [-3.832, 5.11, -0.903], [1.278, 2.555, -0.903], [-1.278, 2.555, -0.903], [-1.278, 5.11, -0.903], [-1.278, 7.665, -0.903], [3.832, 5.11, -0.903], [1.278, 5.11, -0.903], [1.278, 7.665, -0.903], [-2.555, 2.555, 0.0], [-2.555, 5.11, 0.0], [5.11, 5.11, 0.0], [0.0, 2.555, 0.0], [0.0, 5.11, 0.0], [0.0, 7.665, 0.0], [2.555, 2.555, 0.0], [2.555, 5.11, 0.0], [-2.555, 3.832, 0.903], [-2.555, 6.387, 0.903], [0.0, 1.278, 0.903], [0.0, 3.832, 0.903], [0.0, 6.387, 0.903], [0.0, 8.942, 0.903], [2.555, 3.832, 0.903], [2.555, 6.387, 0.903], [3.832, 6.387, 1.807], [-1.278, 3.832, 1.807], [-3.832, 3.832, 1.807], [1.278, 1.278, 1.807], [1.278, 3.832, 1.807], [1.278, 6.387, 1.807], [-1.278, 6.387, 1.807], [3.832, 3.832, 1.807], [-1.278, 2.555, 2.71], [-1.278, 5.11, 2.71], [-3.832, 5.11, 2.71], [1.278, 2.555, 2.71], [1.278, 5.11, 2.71], [1.278, 7.665, 2.71], [-1.278, 7.665, 2.71], [3.832, 5.11, 2.71], [5.11, 5.098, 3.605], [-0.004, 2.562, 3.609], [2.556, 7.672, 3.61], [-2.55, 5.106, 3.613], [2.562, 2.55, 3.614], [2.558, 5.099, 3.605], [-0.006, 5.097, 3.608], [-0.001, 7.663, 3.611], [-0.007, 1.264, 4.491], [2.557, 6.385, 4.498], [-0.015, 6.385, 4.507], [2.57, 3.82, 4.523], [-0.005, 3.834, 4.527], [-2.556, 3.845, 4.527], [-2.552, 6.378, 4.522], [0.011, 8.942, 4.531], [-1.27, 1.307, 5.379], [1.258, 6.38, 5.369], [1.258, 1.278, 5.394], [1.288, 3.816, 5.414], [-1.264, 8.934, 5.421], [-1.266, 6.348, 5.437], [-1.3, 3.837, 5.462], [-3.807, 3.845, 5.461], [1.277, 5.096, 6.257], [1.247, 2.524, 6.281], [-1.292, 2.528, 6.311], [1.288, 7.674, 6.308], [3.827, 5.107, 6.338], [-1.262, 7.674, 6.372], [-1.272, 5.12, 6.394], [-3.835, 5.134, 6.376], [2.511, 5.489, 7.054], [-2.606, 7.325, 7.122], [2.547, 7.366, 7.18], [0.0, 0.119, 7.204], [-0.037, 2.531, 7.241], [0.062, 5.034, 7.261], [0.084, 7.563, 7.221], [-2.541, 5.541, 7.316], [0.24, 6.325, 8.043], [-0.013, 3.751, 8.1], [3.435, 3.872, 8.207], [-0.034, 1.234, 8.222], [-2.497, 5.258, 8.899], [2.095, 6.123, 9.114], [1.448, 2.259, 9.215], [-1.55, 3.488, 9.286], [-4.363, 4.389, 9.328], [-0.78, 6.557, 9.579], [2.1, 4.153, 9.71], [-0.556, 1.359, 10.905], [0.604, 4.484, 10.989], [3.487, 3.62, 11.018], [-2.647, 5.418, 11.123], [1.46, 7.565, 11.24], [-1.458, 3.422, 12.377], [1.496, 2.371, 12.393], [-0.645, 6.54, 12.424], [0.434, 9.646, 12.433], [2.588, 5.623, 12.489], [1.501, 7.637, 13.771], [0.541, 4.511, 13.655], [-0.509, 1.449, 13.67], [-1.579, 8.6, 13.698], [-2.596, 5.455, 13.729], [0.447, 9.637, 15.079], [-0.534, 6.536, 15.078], [-1.501, 3.47, 15.059], [2.54, 5.56, 15.089], [1.52, 2.456, 15.063], [1.535, 7.608, 16.722], [0.522, 4.48, 16.74], [-0.518, 1.476, 16.749], [-1.587, 8.64, 16.724], [-2.579, 5.471, 16.698], [0.42, 9.634, 18.082], [-0.534, 6.576, 17.946], [-1.522, 3.468, 18.213], [2.542, 5.606, 18.134], [1.597, 2.412, 18.073]]}}], "notes_on_the_results": {"notes": ["in cell 1 one or more of the contact's atoms have at least four N neighbours, as in their nitride, which the mixed layer's thickness can miss; the barrier is that of this reacted interface", "in its cell the two crystals have mixed, so the interface isn't abrupt: the barrier there is that of the mixed layer found, and not of the contact's own crystal and face, and the interface energy includes the heat of that reaction, as far as this thin cell and short search let it go", "the search could add or remove atoms at the chemical potentials given, as if from a reservoir, and the interface energy includes what that gained; had the two crystals been their only source, with pure elements left over, the same cells would give 3.09 J/m², or less if those elements reacted in turn"]}, "run_times": ["structure search with the learned potential PET-MAD (188 atoms): 792 s on 16 vCPUs (Intel Xeon).", "r²SCAN relaxation in our DFT code (188 atoms): 359 s on 16 vCPUs (Intel Xeon).", "r²SCAN single point in our DFT code (188 atoms): 889 s on 16 vCPUs (AMD EPYC)."]}